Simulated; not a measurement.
{"series": "Si in place of Ga at the dislocations of GaAs", "what_changes": "the dislocation", "about": "These values are gathered from the members' own records, and the series may have further members that aren't given here. A pair of members is compared in the methods that have both. The methods disagree on it if two put it in opposite orders, each by more than any stated margin, and it's otherwise too close to tell if one is within that margin. Signs are counted likewise. A percentage is null where the mean size is within the margin. Agreement between methods doesn't show that they're right.", "quantities": [{"quantity": "the binding energy at the best place found, with the Fermi level at mid-gap unless a note says otherwise, in eV (positive for attraction)", "methods_and_checks": ["Plane-wave PAW DFT, on periodic arrays of dislocations 1 to 4 nm apart. r²SCAN relaxed the structures, and the other methods are single points. This kind of calculation missed its small check against measurements. In Si, r²SCAN binds neutral O 44% and neutral B 90% more strongly than measured, and neutral Au 53% more weakly, though measurements average over sites. A weaker check of sites, mostly against images of nitride alloys, passed with 9 of 10: in eight cases in GaN, AlN and diamond (four from one experiment) r²SCAN puts the solute on the observed side of the core, as its size alone would, and in GaN it picks the dislocation that gathers more Al, but not the one that gathers more Mg. Binding energies in other hosts, and the charge levels, are unchecked."], "members": [{"member": "30° Shockley partial (As core)", "note": "Its charge is +1 at the core and +1 in the perfect crystal. Its record lists doubts.", "r²SCAN": 0.07, "HSE06": 0.08, "dielectric-dependent r²SCAN hybrid": 0.07}, {"member": "30° Shockley partial (Ga core)", "note": "Its charge is +1 at the core and +1 in the perfect crystal. Its record lists doubts.", "r²SCAN": 0.64, "HSE06": 0.67, "dielectric-dependent r²SCAN hybrid": 0.67}, {"member": "90° Shockley partial (As core; double period)", "note": "Its charge is −1 at the core and +1 in the perfect crystal. Its record lists doubts.", "dielectric-dependent r²SCAN hybrid": 0.5}, {"member": "90° Shockley partial (Ga core; double period)", "note": "Its charge is +1 at the core and +1 in the perfect crystal. Its record lists doubts."}, {"member": "Frank partial of vacancy type (As core)", "note": "Its charge is +1 at the core and +1 in the perfect crystal. Its Fermi level is 58% of the way up the gap. Its record lists doubts.", "r²SCAN": 0.41, "HSE06": 0.43, "dielectric-dependent r²SCAN hybrid": 0.42}, {"member": "Frank partial of vacancy type (Ga core)", "note": "Its charge is +1 at the core and +1 in the perfect crystal. Its record lists doubts.", "r²SCAN": 0.54, "HSE06": 0.56, "dielectric-dependent r²SCAN hybrid": 0.56}, {"member": "Lomer edge dislocation (As core)", "note": "Its charge is +1 at the core and +1 in the perfect crystal. Its Fermi level is 47% of the way up the gap. In r²SCAN the clean cell would itself take up charge at that Fermi level, so the neutral line isn't the true reference there. Its record lists other doubts.", "r²SCAN": 0.23, "HSE06": 0.25, "dielectric-dependent r²SCAN hybrid": 0.22}, {"member": "Lomer edge dislocation (Ga core)", "note": "Its charge is +1 at the core and +1 in the perfect crystal. Its Fermi level is 47% of the way up the gap. In r²SCAN the clean cell would itself take up charge at that Fermi level, so the neutral line isn't the true reference there. Its record lists other doubts.", "r²SCAN": 1.01, "HSE06": 1.07, "dielectric-dependent r²SCAN hybrid": 1.05}, {"member": "perfect screw dislocation (glide set)", "note": "Its charge is 0 at the core and +1 in the perfect crystal.", "r²SCAN": 0.3, "HSE06": 0.22, "dielectric-dependent r²SCAN hybrid": 0.32}, {"member": "perfect 60° dislocation (As core)", "note": "Its charge is +1 at the core and +1 in the perfect crystal. Its record lists doubts.", "r²SCAN": 0.52, "HSE06": 0.55, "dielectric-dependent r²SCAN hybrid": 0.54}, {"member": "perfect 60° dislocation (Ga core)", "note": "Its charge is −1 at the core and +1 in the perfect crystal. Its record lists doubts.", "HSE06": 0.43, "dielectric-dependent r²SCAN hybrid": 0.49}]}]}